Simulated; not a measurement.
{"formula": "CuFe3Cr8S16", "space_group": "R3m", "property": "Bader charges", "method": {"name": "r²SCAN, with Bader's analysis of the density", "program": "our DFT code", "known_error": "In our tests on over 100 crystals, our DFT code's and VASP's mean charges of an element differed by 0.01 e in the median, and by about 0.3 e at most, in perchlorates, where our DFT code's match a calculation with all the electrons."}, "notes": ["Sites are numbered by element in the order of the structure's list, and are given only where an element's atoms differ by 0.05 e or more.", "A Bader charge is not an oxidation state: in a salt it's usually smaller, and in an alloy it also counts how the atoms share the space.", "Our own script averages the atoms' charges, and gives any maximum of the density on a bond between two like atoms of a non-metal or metalloid to those atoms.", "Electrons between the atoms, as in an electride, count as an atom's unless the density has a maximum there.", "The remaining notes are on the crystal's structure and ground state.", "Without a U, r²SCAN can turn an insulating sulfide or selenide with moments into a metal, as r²SCAN did GaV₄S₈ in our tests, though most such metals had no gap in HSE06 either.", "r²SCAN can give a metal moments that are too large, or that the real one lacks, and can choose the wrong order."], "caution": "The crystal's structure or ground state is in some doubt; see the notes after the results.", "structure": {"cell": {"a": 7.021, "c": 34.42}, "sites": [["Cu", "3a", 0, 0, 0.0002], ["Fe", "3a", 0, 0, 0.125], ["Fe", "3a", 0, 0, 0.5], ["Fe", "3a", 0, 0, 0.6252], ["Cr", "3a", 0, 0, 0.3136], ["Cr", "3a", 0, 0, 0.8128], ["Cr", "9b", 0.1649, 0.8351, 0.3952], ["Cr", "9b", 0.1652, 0.8348, 0.8963], ["S", "3a", 0, 0, 0.1915], ["S", "3a", 0, 0, 0.4332], ["S", "3a", 0, 0, 0.6916], ["S", "3a", 0, 0, 0.9338], ["S", "9b", 0.1563, 0.8437, 0.2697], ["S", "9b", 0.1562, 0.8438, 0.7696], ["S", "9b", 0.178, 0.822, 0.5225], ["S", "9b", 0.1774, 0.8226, 0.0222]], "relaxed_in": "r²SCAN", "starting_structure": "a calculated one from the Materials Project"}, "values": {"mean_charges_e": {"Cu": 0.6, "Fe": 1.15, "Cr": 1.4, "S": -0.96}, "charges_of_unlike_sites_e": {"Fe1": 1.18, "Fe2": 1.1, "Fe3": 1.17, "S1": -0.99, "S2": -0.97, "S3": -0.97, "S4": -0.9, "S5": -0.97, "S6": -0.98, "S7": -0.97, "S8": -0.9}, "mean_basin_volumes_Å3": {"Cu": 13.9, "Fe": 12.8, "Cr": 9.6, "S": 22.6}}, "ground_state": {"method": "r²SCAN", "program": "our DFT code", "energy_above_hull_meV_per_atom": 2, "magnetic_order": "ferrimagnetic"}, "notes_on_the_results": {"notes": ["The remaining notes are on the crystal's structure and ground state.", "The Fe ions lie on a symmetry axis and, by a rough count from the net moment, may have their d level partly filled, and no run started from a Jahn–Teller distortion that alternates from ion to ion. So r²SCAN could have missed a gap that needs such a distortion, or an order of the orbitals or charges."]}, "run_times": {"this_property": ["Our DFT code, r²SCAN single point with Bader charges (28 atoms, 196 k-points, spin-polarised): 3.6 min on 16 vCPUs (Intel Xeon)."]}}